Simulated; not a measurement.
{"material": "amorphous Al₀.₉Ta₀.₁O₁.₆ on InAs", "family": "amorphous insulators on silicon, germanium and other cubic channels", "design": {"channel": "InAs", "host": "Al", "guest": "Ta", "share": 0.1, "nitrogen": 0}, "what": "one periodic stack of amorphous Al₀.₉Ta₀.₁O₁.₆ and InAs(001), with two interfaces", "formula": "Al63In48Ta7As40O124", "method": "A stack is periodic, with two abrupt interfaces on InAs(001), and has no native oxide, interlayer, hydrogen or fixed charge. Both of the channel's faces end in In. The insulator has just enough extra anions to take the electrons of the faces' cut bonds. The insulator was melted and quenched between the faces by the learned potential PET-MAD, with every mass set to 25 u, under restraints that keep the channel whole, its back bonds free of anions, the anions apart and the film unpolarised. Then r²SCAN relaxed it for up to about eight steps at one k-point, with the channel's inner planes held, and lined up the two sides by the potentials at their atoms. The insulator's edges are medians over 6 cells of the glass alone, which PET-MAD quenched and r²SCAN relaxed. They are from PBE0 with 1/ε∞ of exact exchange, in one snapshot of PET-MAD's zero-point and 300 K vibrations. The channel's edges are HSE06's at r²SCAN's lattice, with the valence edge raised as spin–orbit coupling raises r²SCAN's. The code is our DFT code, but for the channel's lattice and spin–orbit shift and the glass's ε∞, which are VASP's.", "check_against_measurements": {"summary": "This method failed its check, against internal photoemission from one group on 12 channels and photoemission from seven groups on silicon. Between channels, a change in the insulator's conduction edge over the channel's valence edge was 0.68 eV off (root mean square), where 0.5 was allowed and predicting no change gives 0.70. A change of insulator was 0.69 eV off for electrons, against 0.64, and 0.87 for holes, against 0.92. Without silica, both were about twice as far off as predicting no change. Against internal photoemission, the conduction edges of insulators other than silica lay 0.5 eV too low on silicon, on average, and 0.5 eV too high on germanium. Barriers for holes were 0.7 eV too high on average, and Al₂O₃'s and HfO₂'s on silicon 0.9 to 2.3 eV too high. Nine of the alloy channels weren't compared, SiGe among them. The channel's gap, which the barrier for electrons subtracts, is unchecked, as are the density, the permittivity and the bonds.", "properties": {}}, "caveats": ["The potential feels no long-range field, and it sets where the ions near the interface end up, and so the interface's dipole. Melting eight pairs again in r²SCAN moved their mean barriers by up to 0.7 eV, and the standard errors leave that out.", "A stack has a gap if r²SCAN gives it over 0.3 eV at its one k-point. The others are averaged in, and the mean is unsound if they are the majority.", "By our own rule, a cell is partly crystallised if its cations' strongest Bragg peak is over half a perfect crystal's. Glassy ones have 0.15 to 0.4 of it, and some lie between.", "The hybrid's gaps of these glasses can miss those of real films by about 2 eV either way. Silica's is 9.9 eV against a measured 8.9 (Afanas'ev and Stesmans, 2000)."], "against_photoemission": "This very pair wasn't compared. In the check's Al₂O₃ on InAs, the insulator's conduction edge over the channel's valence edge is 0.26 eV above one group's measured value, and the barrier for holes is 0.80 eV above what follows from that group's gap of the insulator. This design may miss by another amount.", "this_stack": {"electron_barrier_ev": 3.867, "hole_barrier_ev": 3.055, "r2scan_gap_at_one_k_point_ev": 1.185}, "mean_of_all_stacks": {"electron_barrier_ev": 3.912, "hole_barrier_ev": 3.007, "percent_with_a_gap": 100.0}, "partly_crystallised": false, "strongest_bragg_peak_of_the_cations": 0.126, "mean_atom_of_the_channel_faces": {"bonds_to_insulator_anions": 2.375, "bonds_to_insulator_cations": 0.375, "bonds_along_the_face": 0.0, "share_with_under_four_bonds": 0.0}, "largest_force_left_ev_angstrom": 0.026, "quench_ps": 13.8, "structure_from_learned_potential": {"lattice_angstrom": [[12.219, 0.0, 0.0], [0.0, 12.219, 0.0], [0.0, 0.0, 32.833]], "sites_fractional": [["In", 0.9763, 0.9768, 0.4698], ["In", 0.2225, 0.2253, 0.4599], ["In", 0.9625, 0.4648, 0.4628], ["In", 0.297, 0.7846, 0.4637], ["In", 0.4808, 0.0344, 0.4639], ["In", 0.7361, 0.2326, 0.4583], ["In", 0.5425, 0.5224, 0.4624], ["In", 0.7448, 0.7608, 0.4643], ["As", 0.1138, 0.3717, 0.4183], ["As", 0.365, 0.1369, 0.4104], ["As", 0.1274, 0.8748, 0.4245], ["As", 0.387, 0.6277, 0.4207], ["As", 0.642, 0.3849, 0.4132], ["As", 0.8764, 0.1135, 0.4177], ["As", 0.6191, 0.8901, 0.4212], ["As", 0.8746, 0.628, 0.4212], ["In", 0.9948, 0.2447, 0.3709], ["In", 0.2449, 0.997, 0.3713], ["In", 0.0048, 0.7503, 0.374], ["In", 0.2515, 0.5007, 0.3738], ["In", 0.5059, 0.2595, 0.3714], ["In", 0.7471, 0.9968, 0.3711], ["In", 0.5069, 0.7566, 0.3728], ["In", 0.7607, 0.5107, 0.369], ["As", 0.125, 0.125, 0.3256], ["As", 0.375, 0.375, 0.3256], ["As", 0.125, 0.625, 0.3256], ["As", 0.375, 0.875, 0.3256], ["As", 0.625, 0.125, 0.3256], ["As", 0.875, 0.375, 0.3256], ["As", 0.625, 0.625, 0.3256], ["As", 0.875, 0.875, 0.3256], ["In", 0.0, 0.0, 0.2791], ["In", 0.25, 0.25, 0.2791], ["In", 0.0, 0.5, 0.2791], ["In", 0.25, 0.75, 0.2791], ["In", 0.5, 0.0, 0.2791], ["In", 0.75, 0.25, 0.2791], ["In", 0.5, 0.5, 0.2791], ["In", 0.75, 0.75, 0.2791], ["As", 0.125, 0.375, 0.2326], ["As", 0.375, 0.125, 0.2326], ["As", 0.125, 0.875, 0.2326], ["As", 0.375, 0.625, 0.2326], ["As", 0.625, 0.375, 0.2326], ["As", 0.875, 0.125, 0.2326], ["As", 0.625, 0.875, 0.2326], ["As", 0.875, 0.625, 0.2326], ["In", 0.0, 0.25, 0.1861], ["In", 0.25, 0.0, 0.1861], ["In", 0.0, 0.75, 0.1861], ["In", 0.25, 0.5, 0.1861], ["In", 0.5, 0.25, 0.1861], ["In", 0.75, 0.0, 0.1861], ["In", 0.5, 0.75, 0.1861], ["In", 0.75, 0.5, 0.1861], ["As", 0.125, 0.125, 0.1396], ["As", 0.375, 0.375, 0.1396], ["As", 0.125, 0.625, 0.1396], ["As", 0.375, 0.875, 0.1396], ["As", 0.625, 0.125, 0.1396], ["As", 0.875, 0.375, 0.1396], ["As", 0.625, 0.625, 0.1396], ["As", 0.875, 0.875, 0.1396], ["In", 0.9846, 0.0107, 0.0949], ["In", 0.2505, 0.2495, 0.0962], ["In", 0.006, 0.4948, 0.0965], ["In", 0.2548, 0.7488, 0.0939], ["In", 0.5101, 0.9906, 0.0922], ["In", 0.7498, 0.2475, 0.0927], ["In", 0.494, 0.5076, 0.0945], ["In", 0.7573, 0.7452, 0.0927], ["As", 0.1158, 0.3628, 0.0487], ["As", 0.3802, 0.1289, 0.0516], ["As", 0.1229, 0.886, 0.0559], ["As", 0.3806, 0.634, 0.0432], ["As", 0.6252, 0.3845, 0.0526], ["As", 0.8596, 0.1162, 0.0427], ["As", 0.6446, 0.8729, 0.0425], ["As", 0.8947, 0.6203, 0.0494], ["In", 0.9783, 0.2533, 0.9991], ["In", 0.2185, 0.0399, 0.0128], ["In", 0.0132, 0.7649, 0.0068], ["In", 0.2596, 0.4774, 0.0111], ["In", 0.4894, 0.2701, 0.0079], ["In", 0.7507, 0.9954, 0.9822], ["In", 0.5505, 0.7204, 0.9988], ["In", 0.7661, 0.4906, 0.007], ["O", 0.3179, 0.7397, 0.5267], ["O", 0.4168, 0.8912, 0.4874], ["O", 0.0059, 0.3376, 0.9398], ["O", 0.7514, 0.5595, 0.6365], ["O", 0.2787, 0.8529, 0.6729], ["Al", 0.6221, 0.3299, 0.81], ["Al", 0.3734, 0.446, 0.9374], ["O", 0.9629, 0.6193, 0.6059], ["O", 0.9041, 0.748, 0.6587], ["Al", 0.6912, 0.6267, 0.55], ["O", 0.5966, 0.7816, 0.7577], ["Ta", 0.2757, 0.097, 0.544], ["O", 0.9041, 0.5583, 0.6922], ["O", 0.0152, 0.7122, 0.5422], ["Al", 0.8164, 0.4607, 0.6687], ["Al", 0.8466, 0.948, 0.8079], ["O", 0.991, 0.113, 0.8998], ["O", 0.0491, 0.4984, 0.898], ["O", 0.3962, 0.3452, 0.9005], ["O", 0.3142, 0.0385, 0.7815], ["O", 0.4528, 0.3254, 0.5544], ["O", 0.0943, 0.601, 0.8172], ["Al", 0.0418, 0.0094, 0.6046], ["O", 0.3494, 0.0436, 0.6826], ["Al", 0.9578, 0.5817, 0.5524], ["Ta", 0.6304, 0.0852, 0.8404], ["O", 0.1073, 0.0233, 0.6519], ["O", 0.2882, 0.3992, 0.639], ["Al", 0.0721, 0.4812, 0.8417], ["O", 0.2528, 0.2992, 0.5166], ["O", 0.0922, 0.5073, 0.6573], ["O", 0.5224, 0.4622, 0.6238], ["O", 0.9257, 0.139, 0.6783], ["Al", 0.6793, 0.2377, 0.6845], ["O", 0.1871, 0.9683, 0.8345], ["Al", 0.8623, 0.059, 0.9019], ["O", 0.1606, 0.9122, 0.737], ["Al", 0.8134, 0.8328, 0.6887], ["Al", 0.9122, 0.8152, 0.5468], ["O", 0.5868, 0.1641, 0.4735], ["Al", 0.5456, 0.663, 0.7281], ["Al", 0.426, 0.1694, 0.6899], ["O", 0.533, 0.4424, 0.8349], ["O", 0.4575, 0.3794, 0.4827], ["Al", 0.1322, 0.3893, 0.5311], ["Al", 0.662, 0.444, 0.7435], ["Al", 0.5129, 0.894, 0.7701], ["O", 0.6904, 0.6342, 0.9806], ["Al", 0.5999, 0.9942, 0.685], ["Al", 1.0, 0.6299, 0.6602], ["Al", 0.2088, 0.3251, 0.8168], ["Ta", 0.4094, 0.4567, 0.6697], ["O", 0.9292, 0.0592, 0.5184], ["O", 0.4279, 0.5757, 0.9327], ["Al", 0.2045, 0.5198, 0.622], ["O", 0.1203, 0.0677, 0.5651], ["Al", 0.8964, 0.6279, 0.7421], ["O", 0.3896, 0.8817, 0.9036], ["O", 0.7894, 0.0334, 0.853], ["O", 0.9064, 0.3599, 0.6509], ["O", 0.946, 0.1235, 0.598], ["O", 0.3776, 0.8372, 0.7815], ["O", 0.366, 0.2218, 0.7369], ["Al", 0.2095, 0.9836, 0.6877], ["O", 0.7558, 0.1819, 0.7244], ["Al", 0.8115, 0.1882, 0.7737], ["O", 0.2374, 0.4996, 0.5109], ["O", 0.5553, 0.3522, 0.7597], ["O", 0.908, 0.7402, 0.9587], ["O", 0.5339, 0.5771, 0.6827], ["O", 0.9818, 0.9043, 0.7951], ["O", 0.1692, 0.7918, 0.8025], ["O", 0.5827, 0.9893, 0.957], ["Al", 0.0434, 0.3747, 0.6666], ["O", 0.4068, 0.1578, 0.9513], ["Al", 0.541, 0.1213, 0.9404], ["O", 0.5038, 0.955, 0.7229], ["Al", 0.6946, 0.779, 0.8564], ["Al", 0.8479, 0.4889, 0.8027], ["O", 0.8416, 0.532, 0.9413], ["O", 0.5253, 0.768, 0.938], ["O", 0.7777, 0.1282, 0.9378], ["O", 0.4167, 0.1358, 0.5166], ["O", 0.7312, 0.2149, 0.6378], ["O", 0.7836, 0.3323, 0.9024], ["O", 0.8207, 0.5447, 0.5435], ["O", 0.2317, 0.464, 0.9471], ["O", 0.8614, 0.9421, 0.9351], ["Al", 0.3538, 0.4047, 0.5202], ["O", 0.8348, 0.0454, 0.7692], ["O", 0.3319, 0.174, 0.8613], ["O", 0.833, 0.6282, 0.7929], ["O", 0.2893, 0.1871, 0.5913], ["O", 0.1907, 0.6313, 0.5845], ["O", 0.5647, 0.0001, 0.8023], ["Al", 0.247, 0.9073, 0.7839], ["Al", 0.7196, 0.7154, 0.7784], ["O", 0.3484, 0.3539, 0.8055], ["O", 0.2079, 0.0315, 0.9165], ["O", 0.567, 0.1361, 0.6857], ["Al", 0.3272, 0.2122, 0.9121], ["O", 0.6022, 0.6674, 0.5957], ["O", 0.9155, 0.451, 0.8479], ["Ta", 0.4022, 0.706, 0.9048], ["O", 0.452, 0.3082, 0.6739], ["O", 0.7961, 0.7411, 0.5692], ["O", 0.0041, 0.8698, 0.5888], ["O", 0.1998, 0.0844, 0.4925], ["O", 0.6388, 0.4841, 0.5553], ["O", 0.709, 0.3904, 0.6966], ["Al", 0.7441, 0.2642, 0.9471], ["O", 0.6457, 0.6477, 0.4986], ["O", 0.2321, 0.6751, 0.7358], ["Ta", 0.2381, 0.8868, 0.9316], ["O", 0.7631, 0.8336, 0.8126], ["Al", 0.4108, 0.3497, 0.756], ["O", 0.9205, 0.2672, 0.7831], ["O", 0.6571, 0.2881, 0.5257], ["O", 0.4561, 0.6155, 0.7723], ["O", 0.0011, 0.8499, 0.875], ["Al", 0.4358, 0.3305, 0.8488], ["Al", 0.5198, 0.5874, 0.8207], ["O", 0.6124, 0.8889, 0.872], ["Al", 0.0679, 0.1584, 0.6796], ["O", 0.1089, 0.2599, 0.6424], ["Al", 0.5081, 0.4453, 0.572], ["Al", 0.2181, 0.2957, 0.61], ["Al", 0.2532, 0.1457, 0.7534], ["O", 0.0237, 0.4883, 0.5215], ["O", 0.4238, 0.655, 0.8533], ["Al", 0.106, 0.13, 0.9284], ["Ta", 0.9056, 0.428, 0.9079], ["O", 0.7295, 0.4142, 0.7911], ["O", 0.659, 0.5846, 0.7462], ["O", 0.4015, 0.528, 0.5533], ["Al", 0.5349, 0.9048, 0.9153], ["O", 0.6358, 0.6703, 0.8267], ["O", 0.3061, 0.5921, 0.6558], ["Al", 0.1272, 0.6745, 0.7755], ["O", 0.0906, 0.1209, 0.9824], ["O", 0.5367, 0.2332, 0.8364], ["O", 0.7095, 0.2039, 0.8112], ["O", 0.0176, 0.7159, 0.7431], ["Al", 0.8108, 0.6979, 0.6221], ["Al", 0.0057, 0.3568, 0.7593], ["O", 0.3178, 0.9588, 0.5601], ["O", 0.0457, 0.2743, 0.529], ["Al", 0.0055, 0.1501, 0.5467], ["O", 0.058, 0.3106, 0.7134], ["O", 0.8358, 0.3651, 0.4874], ["O", 0.1902, 0.1921, 0.7992], ["O", 0.1161, 0.7192, 0.6508], ["O", 0.8005, 0.7427, 0.7312], ["O", 0.8694, 0.847, 0.4971], ["O", 0.1928, 0.2478, 0.9254], ["Al", 0.2825, 0.6079, 0.5427], ["Al", 0.4157, 0.8919, 0.6846], ["Al", 0.8676, 0.224, 0.6261], ["O", 0.9321, 0.4821, 0.7594], ["Al", 0.4055, 0.8577, 0.5401], ["O", 0.1649, 0.4116, 0.5836], ["Al", 0.6077, 0.5729, 0.6362], ["O", 0.764, 0.7277, 0.8974], ["Al", 0.844, 0.0537, 0.7114], ["Al", 0.259, 0.0901, 0.8292], ["O", 0.7109, 0.7903, 0.6443], ["Al", 0.0201, 0.8669, 0.7433], ["O", 0.1653, 0.1131, 0.715], ["Al", 0.9595, 0.8403, 0.924], ["O", 0.5287, 0.9032, 0.6497], ["O", 0.7372, 0.9658, 0.6915], ["Al", 0.1398, 0.3871, 0.9166], ["O", 0.8441, 0.3128, 0.5781], ["Ta", 0.7685, 0.3848, 0.5397], ["Al", 0.2441, 0.7106, 0.6791], ["O", 0.9259, 0.9239, 0.7099], ["O", 0.6071, 0.2366, 0.9613], ["O", 0.1784, 0.3843, 0.8637], ["O", 0.1053, 0.3982, 0.7945], ["Al", 0.0768, 0.7295, 0.5948], ["O", 0.5241, 0.851, 0.5676], ["O", 0.402, 0.3997, 0.9869], ["O", 0.2961, 0.9058, 0.9815], ["O", 0.3697, 0.4562, 0.7246], ["Al", 0.3609, 0.7118, 0.7552], ["Al", 0.5152, 0.2508, 0.5116], ["O", 0.0891, 0.8508, 0.9517], ["Al", 0.5916, 0.8139, 0.6114], ["O", 0.8192, 0.3335, 0.9853], ["Al", 0.7891, 0.6681, 0.9424], ["Al", 0.0786, 0.8711, 0.8333], ["O", 0.4282, 0.7483, 0.7087], ["O", 0.5552, 0.0867, 0.8895], ["O", 0.2537, 0.7288, 0.9154]]}, "structure_after_r2scan": {"lattice_angstrom": [[12.219, 0.0, 0.0], [0.0, 12.219, 0.0], [0.0, 0.0, 32.833]], "sites_fractional": [["In", 0.9759, 0.9786, 0.4706], ["In", 0.2233, 0.224, 0.4587], ["In", 0.9611, 0.4606, 0.4629], ["In", 0.2961, 0.7803, 0.4633], ["In", 0.4785, 0.0317, 0.4636], ["In", 0.7395, 0.2231, 0.4596], ["In", 0.5459, 0.5182, 0.4637], ["In", 0.747, 0.7605, 0.4649], ["As", 0.1136, 0.3714, 0.4177], ["As", 0.3658, 0.1354, 0.4094], ["As", 0.1266, 0.8739, 0.4254], ["As", 0.3891, 0.6239, 0.4209], ["As", 0.6454, 0.3808, 0.4144], ["As", 0.8777, 0.1105, 0.4161], ["As", 0.62, 0.8883, 0.4216], ["As", 0.876, 0.6272, 0.4218], ["In", 0.9947, 0.2447, 0.3709], ["In", 0.2435, 0.9956, 0.372], ["In", 0.0049, 0.7504, 0.3746], ["In", 0.252, 0.5008, 0.3744], ["In", 0.507, 0.2602, 0.3723], ["In", 0.7457, 0.9955, 0.371], ["In", 0.5066, 0.7552, 0.3734], ["In", 0.7599, 0.51, 0.3701], ["As", 0.125, 0.125, 0.3256], ["As", 0.375, 0.375, 0.3256], ["As", 0.125, 0.625, 0.3256], ["As", 0.375, 0.875, 0.3256], ["As", 0.625, 0.125, 0.3256], ["As", 0.875, 0.375, 0.3256], ["As", 0.625, 0.625, 0.3256], ["As", 0.875, 0.875, 0.3256], ["In", 0.0, 0.0, 0.2791], ["In", 0.25, 0.25, 0.2791], ["In", 0.0, 0.5, 0.2791], ["In", 0.25, 0.75, 0.2791], ["In", 0.5, 0.0, 0.2791], ["In", 0.75, 0.25, 0.2791], ["In", 0.5, 0.5, 0.2791], ["In", 0.75, 0.75, 0.2791], ["As", 0.125, 0.375, 0.2326], ["As", 0.375, 0.125, 0.2326], ["As", 0.125, 0.875, 0.2326], ["As", 0.375, 0.625, 0.2326], ["As", 0.625, 0.375, 0.2326], ["As", 0.875, 0.125, 0.2326], ["As", 0.625, 0.875, 0.2326], ["As", 0.875, 0.625, 0.2326], ["In", 0.0, 0.25, 0.1861], ["In", 0.25, 0.0, 0.1861], ["In", 0.0, 0.75, 0.1861], ["In", 0.25, 0.5, 0.1861], ["In", 0.5, 0.25, 0.1861], ["In", 0.75, 0.0, 0.1861], ["In", 0.5, 0.75, 0.1861], ["In", 0.75, 0.5, 0.1861], ["As", 0.125, 0.125, 0.1396], ["As", 0.375, 0.375, 0.1396], ["As", 0.125, 0.625, 0.1396], ["As", 0.375, 0.875, 0.1396], ["As", 0.625, 0.125, 0.1396], ["As", 0.875, 0.375, 0.1396], ["As", 0.625, 0.625, 0.1396], ["As", 0.875, 0.875, 0.1396], ["In", 0.9832, 0.0114, 0.0939], ["In", 0.2503, 0.2496, 0.0953], ["In", 0.0053, 0.4948, 0.0958], ["In", 0.2537, 0.7502, 0.0934], ["In", 0.5088, 0.9909, 0.0912], ["In", 0.7484, 0.2488, 0.0923], ["In", 0.4936, 0.5078, 0.0931], ["In", 0.7552, 0.747, 0.0915], ["As", 0.113, 0.3611, 0.0475], ["As", 0.3769, 0.1268, 0.0499], ["As", 0.1195, 0.8843, 0.0547], ["As", 0.3787, 0.6357, 0.0415], ["As", 0.6227, 0.3817, 0.0504], ["As", 0.8544, 0.1161, 0.041], ["As", 0.6419, 0.8728, 0.0401], ["As", 0.8894, 0.616, 0.0479], ["In", 0.9752, 0.2521, 0.9977], ["In", 0.2139, 0.0374, 0.011], ["In", 0.0123, 0.7577, 0.0062], ["In", 0.2563, 0.4785, 0.0104], ["In", 0.4852, 0.2676, 0.0054], ["In", 0.7474, 0.9942, 0.9791], ["In", 0.5465, 0.7205, 0.9948], ["In", 0.7605, 0.4881, 0.0037], ["O", 0.3186, 0.7347, 0.5258], ["O", 0.4169, 0.886, 0.486], ["O", 0.0052, 0.3354, 0.9396], ["O", 0.7497, 0.5519, 0.6356], ["O", 0.2765, 0.8473, 0.6713], ["Al", 0.6228, 0.3192, 0.8115], ["Al", 0.3712, 0.4482, 0.9372], ["O", 0.9623, 0.6122, 0.6057], ["O", 0.903, 0.741, 0.658], ["Al", 0.691, 0.6209, 0.5495], ["O", 0.5938, 0.7743, 0.7564], ["Ta", 0.272, 0.0925, 0.5423], ["O", 0.9021, 0.5507, 0.6916], ["O", 0.0142, 0.7045, 0.5418], ["Al", 0.8131, 0.4535, 0.6687], ["Al", 0.8453, 0.9409, 0.8065], ["O", 0.9862, 0.1192, 0.8973], ["O", 0.0448, 0.4949, 0.8973], ["O", 0.3921, 0.3468, 0.9], ["O", 0.3119, 0.0336, 0.7812], ["O", 0.4516, 0.3212, 0.5533], ["O", 0.0924, 0.5935, 0.8158], ["Al", 0.0409, 0.0046, 0.6034], ["O", 0.3487, 0.0374, 0.6811], ["Al", 0.9571, 0.5744, 0.5527], ["Ta", 0.6249, 0.0707, 0.841], ["O", 0.1078, 0.0195, 0.6502], ["O", 0.2875, 0.3932, 0.6385], ["Al", 0.0695, 0.4752, 0.8413], ["O", 0.2535, 0.2952, 0.5153], ["O", 0.0908, 0.5003, 0.6571], ["O", 0.523, 0.4568, 0.623], ["O", 0.9246, 0.1306, 0.6768], ["Al", 0.6778, 0.2298, 0.6842], ["O", 0.183, 0.9616, 0.8326], ["Al", 0.8608, 0.0579, 0.8991], ["O", 0.1586, 0.9068, 0.7356], ["Al", 0.8114, 0.8247, 0.6882], ["Al", 0.9124, 0.8071, 0.5471], ["O", 0.5846, 0.1629, 0.4711], ["Al", 0.5413, 0.655, 0.728], ["Al", 0.4252, 0.1626, 0.6893], ["O", 0.5328, 0.4385, 0.8341], ["O", 0.4563, 0.3757, 0.4815], ["Al", 0.1334, 0.3862, 0.5306], ["Al", 0.6595, 0.4338, 0.7444], ["Al", 0.5101, 0.8868, 0.7687], ["O", 0.6847, 0.6317, 0.9772], ["Al", 0.5982, 0.987, 0.684], ["Al", 0.9989, 0.6237, 0.6604], ["Al", 0.208, 0.3185, 0.8174], ["Ta", 0.4094, 0.4496, 0.6691], ["O", 0.9175, 0.0768, 0.5133], ["O", 0.4277, 0.5781, 0.9339], ["Al", 0.2037, 0.5145, 0.622], ["O", 0.114, 0.0597, 0.5615], ["Al", 0.8937, 0.6193, 0.7417], ["O", 0.3839, 0.8804, 0.9002], ["O", 0.7896, 0.0251, 0.851], ["O", 0.9037, 0.3535, 0.6505], ["O", 0.9444, 0.1181, 0.5967], ["O", 0.3747, 0.8321, 0.7803], ["O", 0.3644, 0.2156, 0.7359], ["Al", 0.2084, 0.9784, 0.6865], ["O", 0.7556, 0.1741, 0.7235], ["Al", 0.8081, 0.1779, 0.7734], ["O", 0.2372, 0.4954, 0.5101], ["O", 0.5545, 0.34, 0.7607], ["O", 0.9027, 0.7403, 0.9583], ["O", 0.5322, 0.5729, 0.682], ["O", 0.9796, 0.8948, 0.7942], ["O", 0.1669, 0.7848, 0.8005], ["O", 0.5796, 0.9892, 0.9556], ["Al", 0.0399, 0.3692, 0.6673], ["O", 0.4009, 0.1576, 0.9501], ["Al", 0.5341, 0.1194, 0.9384], ["O", 0.502, 0.9474, 0.7216], ["Al", 0.6922, 0.7776, 0.8546], ["Al", 0.8458, 0.4808, 0.8026], ["O", 0.8375, 0.5321, 0.9379], ["O", 0.5256, 0.7728, 0.9337], ["O", 0.7668, 0.1248, 0.9323], ["O", 0.4151, 0.1314, 0.5154], ["O", 0.7299, 0.2077, 0.6374], ["O", 0.7785, 0.3298, 0.8971], ["O", 0.82, 0.5373, 0.543], ["O", 0.229, 0.4649, 0.9463], ["O", 0.8638, 0.9442, 0.9336], ["Al", 0.3535, 0.4008, 0.5195], ["O", 0.8348, 0.0365, 0.7675], ["O", 0.3241, 0.173, 0.8606], ["O", 0.8291, 0.6195, 0.792], ["O", 0.2822, 0.1823, 0.5894], ["O", 0.1903, 0.6258, 0.5839], ["O", 0.5611, 0.9964, 0.7999], ["Al", 0.2442, 0.9026, 0.783], ["Al", 0.7162, 0.7074, 0.7773], ["O", 0.348, 0.3473, 0.8054], ["O", 0.1976, 0.0268, 0.9138], ["O", 0.5658, 0.1289, 0.685], ["Al", 0.3232, 0.2141, 0.9111], ["O", 0.6009, 0.6606, 0.5945], ["O", 0.9153, 0.4438, 0.8471], ["Ta", 0.4004, 0.7054, 0.9037], ["O", 0.4507, 0.3003, 0.6721], ["O", 0.7959, 0.733, 0.5686], ["O", 0.0036, 0.8646, 0.5876], ["O", 0.199, 0.0806, 0.49], ["O", 0.6357, 0.4787, 0.5521], ["O", 0.7053, 0.3832, 0.6965], ["Al", 0.7373, 0.2622, 0.9419], ["O", 0.6485, 0.6461, 0.4979], ["O", 0.2293, 0.6672, 0.7345], ["Ta", 0.2338, 0.8844, 0.93], ["O", 0.7608, 0.8273, 0.8102], ["Al", 0.4105, 0.3421, 0.7561], ["O", 0.9183, 0.255, 0.7833], ["O", 0.6561, 0.2802, 0.5253], ["O", 0.4515, 0.61, 0.7722], ["O", 0.0041, 0.8429, 0.8752], ["Al", 0.436, 0.3297, 0.849], ["Al", 0.5175, 0.5826, 0.8203], ["O", 0.6136, 0.8939, 0.8683], ["Al", 0.0663, 0.1537, 0.6794], ["O", 0.1059, 0.2558, 0.642], ["Al", 0.5071, 0.4406, 0.5714], ["Al", 0.2152, 0.2914, 0.6099], ["Al", 0.2514, 0.1404, 0.7529], ["O", 0.0241, 0.484, 0.5209], ["O", 0.4206, 0.6487, 0.8529], ["Al", 0.1011, 0.1295, 0.9267], ["Ta", 0.9018, 0.422, 0.9075], ["O", 0.7288, 0.4033, 0.7915], ["O", 0.652, 0.5744, 0.7474], ["O", 0.4013, 0.5233, 0.5521], ["Al", 0.5289, 0.913, 0.9111], ["O", 0.6321, 0.6679, 0.8262], ["O", 0.3057, 0.5861, 0.6549], ["Al", 0.1246, 0.6665, 0.7741], ["O", 0.0856, 0.1183, 0.9805], ["O", 0.5383, 0.2291, 0.8414], ["O", 0.702, 0.1887, 0.8096], ["O", 0.0149, 0.7082, 0.7418], ["Al", 0.8101, 0.6901, 0.6218], ["Al", 0.0029, 0.3462, 0.7601], ["O", 0.3163, 0.9544, 0.5576], ["O", 0.0485, 0.271, 0.5278], ["Al", 0.0006, 0.1498, 0.5459], ["O", 0.0537, 0.3017, 0.7133], ["O", 0.8336, 0.3614, 0.4865], ["O", 0.1868, 0.1867, 0.7983], ["O", 0.1158, 0.7114, 0.6503], ["O", 0.7964, 0.732, 0.7299], ["O", 0.8717, 0.8481, 0.498], ["O", 0.1893, 0.2464, 0.9249], ["Al", 0.2819, 0.6034, 0.5422], ["Al", 0.4134, 0.8852, 0.6836], ["Al", 0.8662, 0.2168, 0.6261], ["O", 0.9289, 0.4719, 0.7589], ["Al", 0.406, 0.8529, 0.5391], ["O", 0.1652, 0.4077, 0.583], ["Al", 0.6062, 0.5687, 0.636], ["O", 0.7621, 0.7317, 0.896], ["Al", 0.8431, 0.0456, 0.7103], ["Al", 0.2541, 0.0847, 0.8289], ["O", 0.7092, 0.7822, 0.6432], ["Al", 0.0188, 0.8595, 0.7424], ["O", 0.1653, 0.1079, 0.7138], ["Al", 0.9586, 0.8383, 0.9239], ["O", 0.5269, 0.8956, 0.6486], ["O", 0.7357, 0.9583, 0.6901], ["Al", 0.1372, 0.3864, 0.9163], ["O", 0.844, 0.3057, 0.5774], ["Ta", 0.7674, 0.378, 0.5393], ["Al", 0.2445, 0.7047, 0.6786], ["O", 0.9241, 0.9152, 0.7089], ["O", 0.6004, 0.238, 0.9566], ["O", 0.1773, 0.3818, 0.8634], ["O", 0.1038, 0.3899, 0.7942], ["Al", 0.0764, 0.7228, 0.5947], ["O", 0.5252, 0.8458, 0.5662], ["O", 0.3982, 0.3993, 0.9863], ["O", 0.2959, 0.9078, 0.9789], ["O", 0.3719, 0.448, 0.724], ["Al", 0.3565, 0.7056, 0.7549], ["Al", 0.514, 0.2469, 0.5108], ["O", 0.0873, 0.8464, 0.9522], ["Al", 0.5904, 0.8073, 0.6105], ["O", 0.8159, 0.3349, 0.9782], ["Al", 0.7859, 0.6679, 0.9404], ["Al", 0.0769, 0.8619, 0.8324], ["O", 0.4231, 0.7412, 0.7081], ["O", 0.5342, 0.0682, 0.8885], ["O", 0.2516, 0.7267, 0.9147]]}, "definitions": "The barrier for holes is the channel's valence edge less the insulator's, and that for electrons is the insulator's conduction edge less the channel's. By our own rule, the glass's valence edge passes over one filled level for every 20 anions, which in oxides usually puts it 0.2 to 0.7 eV under the highest, and with nitrogen can put it further. Its conduction edge passes over up to as many empty levels that are spread over fewer than ten atoms.", "run_times": ["r²SCAN and HSE06 on the channel's crystal in our DFT code (8 atoms): 52 s on 16 vCPUs (AMD EPYC).", "melt, quench and vibrations of the glass with PET-MAD, 6 runs (120 atoms): 1,662 to 2,682 s each on 4 vCPUs (AMD EPYC).", "r²SCAN relaxation of the glass in our DFT code, 6 runs (120 atoms): 97 to 299 s each on 16 vCPUs (AMD EPYC, Intel Xeon).", "levels of the glass in our DFT code, once with HSE06 and twice with dielectric-dependent PBE0, 6 runs (120 atoms): 149 to 371 s each on 16 vCPUs (AMD EPYC, Intel Xeon).", "melt and quench of the insulator on the channel with PET-MAD, 10 runs (282 atoms): 761 to 1,756 s each on 16 vCPUs (AMD EPYC, Intel Xeon).", "r²SCAN relaxation of the stack in our DFT code, 10 runs (282 atoms): 248 to 1,060 s each on 16 vCPUs (AMD EPYC, Intel Xeon)."]}